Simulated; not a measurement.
{"formula": "Nb6Pd5Au", "space_group": "Immm", "property": "Mössbauer parameters", "of": {"nucleus": "197Au"}, "method": {"name": "r²SCAN", "program": "dft", "known_error": "Those of linear gold(I) were 11 to 38% too small, and those of square-planar gold(III) up to 1.9 mm/s off, most of all where the measured one is near zero."}, "notes": ["Spin–orbit coupling is left out, which can move the gradients at and beside Au. In our tests it moved some heavy elements' by next to nothing, and Bi's in Bi₂Se₃ by over half.", "The line was fitted to shifts from −1.47 to +2.45 mm/s, so one outside that range may be further off."], "structure": {"cell": {"a": 3.955, "b": 8.304, "c": 11.892}, "sites": [["Nb", "4g", 0, 0.2453, 0], ["Nb", "8l", 0, 0.2523, 0.3323], ["Pd", "2b", 0, 0.5, 0.5], ["Pd", "4i", 0, 0, 0.1676], ["Pd", "4j", 0.5, 0, 0.333], ["Au", "2c", 0.5, 0.5, 0]], "relaxed_in": "r²SCAN", "starting_structure": "a calculated one from the Alexandria database"}, "values": {"sites": {"Au": {"isomer_shift_mm_per_s": null, "quadrupole_splitting_mm_per_s": -1.37, "Vzz_1e21_V_per_m2": -12.9, "asymmetry": 0, "Vzz_axis": "along b"}}}, "ground_state": {"method": "r²SCAN", "program": "dft", "energy_above_hull_meV_per_atom": 37, "magnetic_order": "none"}, "notes_on_the_results": {"notes": ["The parameters are for atoms at rest. Velocities are for the γ ray of 77.3 keV. The splitting has the sign of eQVzz, for the ground level's tabulated quadrupole moment Q of +547 mb (Stone, IAEA, INDC(NDS)-0833, 2021).", "At Au the isomer shift comes out as +4.30 mm/s.", "By Löwdin's projections in the DFT code, Au's d orbitals hold 9.48 electrons, and dxy + dx²−y² − (dxz + dyz)/2 − dz² is +0.05, with z along the axis of Vzz. These counts move charge from anions to cations, so they compare only between sites with like neighbours, and to about 0.03 electron. A positive imbalance makes Vzz more positive, but uneven p orbitals, which aren't counted, often outweigh it.", "The isomer shift is against a source in Pt, from the density at the nucleus by a straight line that is fitted to the measured shifts of 12 sites. It misses those by nearly a fifth of their range, so the shift isn't given as a value."]}, "run_times": {"this_property": ["r²SCAN single point with electric field gradients (12 atoms, 1,080 k-points): 3.2 min on 4 vCPUs (Intel Xeon).", "r²SCAN single point with electric field gradients on a coarser k-mesh as a check (12 atoms, 432 k-points): 44 s on 4 vCPUs (Intel Xeon).", "r²SCAN single point (12 atoms, 432 k-points): 74 s on 4 vCPUs (Intel Xeon).", "Together these used 21 vCPU-minutes."]}}